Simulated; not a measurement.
{"formula": "Ti6Ge5", "space_group": "Ibam", "property": "surface energy and work function", "of": {"face": "(1 1 0)", "termination": "Ge, with Ge at 0.42 Å and Ge at 0.97 Å beneath it as cut"}, "method": {"name": "r²SCAN on a slab", "program": "dft", "known_error": "In our r²SCAN tests, work functions were 0.2 eV too low on average and up to 0.7 (37 faces of 16 crystals), and five elements' mean surface energies within 21% of measurement; compounds' are untested."}, "notes": ["The surface stress is rough: in our test on one face of a metal, it went from 0.8 to 1.9 N/m with the mesh and the thickness.", "The cut breaks 28.8 Ti–Ge (2.58 to 2.89 Å), 16.5 Ti–Ti (3.18 to 3.44 Å) and 4.1 Ge–Ge (2.76 Å) bonds per nm², for the two new faces together.", "The slab is bare and stoichiometric. A learned potential (PET-OMat) chose its cut and starting positions, from which r²SCAN relaxed it. A reconstruction may have been missed, and no other thickness was tried."], "structure": {"cell": {"a": 7.932, "b": 16.881, "c": 5.21}, "sites": [["Ti", "8g", 0, 0.3087, 0.25], ["Ti", "8j", 0.1132, 0.142, 0], ["Ti", "8j", 0.242, 0.4372, 0], ["Ge", "4a", 0, 0, 0.25], ["Ge", "8j", 0.0974, 0.5678, 0], ["Ge", "8j", 0.2005, 0.7892, 0]], "relaxed_in": "r²SCAN", "starting_structure": "a measured one from the Crystallography Open Database", "slab": {"atoms": 44, "thickness_A": 14.4, "surface_cell": {"a": 5.21, "b": 9.68, "gamma": 74.4}}}, "values": {"surface_energy_J_per_m2": 1.74, "work_function_eV": 4.81, "tensile_surface_stress_averaged_over_directions_N_per_m": 2.7, "outer_atoms_move_out_from_slab_middle_A": {"Ge": 0.12}}, "ground_state": {"method": "r²SCAN", "program": "dft", "energy_above_hull_meV_per_atom": 15, "magnetic_order": "none"}, "run_times": {"this_property": ["The learned potential PET-OMat, first guess at the structure, which DFT may not use (22 atoms): 9 s on 4 vCPUs (AMD EPYC).", "The learned potential PET-OMat, screening and relaxations of candidate slabs, 3 runs (at most 112 atoms): from 51 s (1 face) to 3.2 min (14 faces) on 16 vCPUs, summing to 5.2 min.", "r²SCAN relaxation in a fixed cell, 4 runs (cell with vacuum): from 6.5 min (44 atoms, 28 k-points, 5 steps) to 28 min (66 atoms, 20 k-points, 6 steps) on 16 vCPUs (AMD EPYC), summing to 65 min.", "r²SCAN single point, 8 runs: from 59 s (22 atoms, 616 k-points) to 15 min (88 atoms, 42 k-points, cell with vacuum) on 16 vCPUs (AMD EPYC), summing to 47 min.", "Together these used 31 vCPU-hours.", "These runs were for 4 cuts of its faces together."]}}